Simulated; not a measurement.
{"formula": "BaZn2Al3", "space_group": "P6/mmm", "property": "optical response and colour of a metal", "method": {"name": "r²SCAN", "program": "dft", "known_error": "In our tests on 21 metals, its reflectance near 633 nm missed the measured one by 4 percentage points in the median, but by 19 to 28 in copper, TiN and AuAl₂, and in an earlier test by 38 in VN."}, "notes": ["The spectrum is that of independent particles, without local fields or spin–orbit coupling. The free electrons' damping isn't calculated, but taken as 0.1 eV. The transitions between bands are smeared by 0.1 eV, and their lifetimes, which would smooth peaks and dips, are left out.", "A reflectance is a flat surface's at normal incidence, and the colour is that of its mirror reflection in daylight. They and ε are means over polarisations. The film is free-standing and has that mean ε, and the sunlight is AM1.5G. The sphere is far smaller than the wavelength, and a value for a range is a mean over photon energy.", "The lowest plasmon is taken as the first energy at which ε₁ rises through zero with an ε₂ under 2, or under 5 if that zero is sharp. The strongest peak of energy loss can lie far higher. Over 8 eV ε₁ often grazes zero, so the plasmon can be many eV wide, and another zero could have counted. Its energy hasn't been tested against measurement."], "values": {"unscreened_plasma_energy_of_free_electrons_eV": 6.0, "least_unscreened_plasma_energy_over_polarisations_eV": 5.9, "polarisation_of_plasmon_and_onset": "none, as they are those of the mean ε", "lowest_plasmon_eV": 12.01, "interband_onset_eV": null, "reflectance_percent": {"450 nm": 68, "550 nm": 68, "633 nm": 66, "650 nm": 66}, "permittivity_at_633_nm": {"ε1": -9.2, "ε2": 32}, "interband_ε2": {"0.5 eV": 67, "0.75 eV": 52, "1 eV": 33, "1.25 eV": 22, "1.5 eV": 22, "2 eV": 30, "3 eV": 13, "5 eV": 3.7}, "plasmonic_quality_−ε1/ε2_at_633_nm": 0.29, "colour_CIELAB": {"L*": 86, "a*": 0, "b*": 0, "C*": 0}, "sunlight_absorbed_by_an_opaque_piece_percent": 31, "daylight_through_a_10_nm_film_percent": 15, "width_of_hyperbolic_range_eV": 0.0, "absorption_of_a_small_sphere_in_water_um2_per_um3": {"400 to 700 nm": 12, "700 to 1350 nm": 4.7}, "mean_interband_ε2_from_800_to_2500_nm": 37}, "structure": {"cell": {"a": 5.829, "c": 4.235}, "sites": [["Ba", "1a", 0, 0, 0], ["Zn", "2c", "1/3", "2/3", 0], ["Al", "3g", 0.5, 0, 0.5]], "relaxed_in": "r²SCAN", "starting_structure": "a calculated one from the Alexandria database"}, "ground_state": {"method": "r²SCAN", "program": "dft", "energy_above_hull_meV_per_atom": 43, "magnetic_order": "none"}, "notes_on_the_results": {"notes": ["The free electrons' plasma energy is 6.00 eV (5.9 across c and 6.2 along c). The mean ε₁ first rises through zero at 1.55 eV, but with an ε₂ of 25 that is too damped to count as a plasmon. The lowest zero that is sharp, or has little loss, is the plasmon at 12.01 eV.", "Up to 8 eV, the mean ε₂ of the transitions between bands has a local peak of 33 at 1.8 eV. It is already over 1 at 0.3 eV, the lowest energy that is looked at, so no onset is given. A clear window, in which it stays under 1 just above the plasmon, is looked for only where the plasmon lies under 5 eV.", "At 633 nm, depending on the polarisation, it reflects 68% across c and 64% along c, a contrast of 4 points.", "Between 0.5 and 5 eV, a small sphere of it in water absorbs with its most prominent peak at 1.44 eV, where its cross-section for each volume is 6.7 μm² per μm³ and ε is 1.2 + 21i for the polarisation that absorbs most. By 5 eV that cross-section has risen further, to 100. The sphere's plasmon needs ε₁ near −3.5 and a small ε₂.", "From 1.43 eV to 1.75 eV, ε₁ is negative for one polarisation and positive for another. But to count as hyperbolic it has to be larger in size than ε₂ in both, and no such range is 0.05 eV wide. Within that stretch it comes nearest at 1.51 eV, where ε is −4.5 + 23i across c and 5.1 + 25i along c."]}, "run_times": {"this_property": ["r²SCAN single point with independent-particle optics (6 atoms, 640 k-points, 66 bands, k·p interpolation between the k-points): 33 s on 4 vCPUs (AMD EPYC)."]}}